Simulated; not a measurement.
{"series": "CH3N(CH2)CH2CN(CH3)CH3*, on the clean faces of conductors", "what_changes": "the face", "about": "These values are gathered from the members' own records, and the series may have further members that aren't given here. A pair of members is compared in the methods that have both. The methods disagree on it if two put it in opposite orders, each by more than any stated margin, and it's otherwise too close to tell if one is within that margin. Signs are counted likewise. A percentage is null where the mean size is within the margin. Agreement between methods doesn't show that they're right.", "quantities": [{"quantity": "the energy of 6 CH4(g) + 2 NH3(g) → CH3N(CH2)CH2CN(CH3)CH3* + 8.5 H2(g), in eV", "methods_and_checks": ["Plane-wave PAW DFT. rev-vdW-DF2 made the structures and vibrations, from starts that learned potentials proposed, and r²SCAN+rVV10, optB88-vdW and RPBE are single points on those structures. optB88-vdW is close kin to rev-vdW-DF2, so their agreement shows little, and RPBE has no dispersion, so it binds large fragments too weakly. A star marks what is adsorbed. Each fragment is alone in its cell on a clean face, where a film that grows is crowded and rough. Energies are electronic, with no zero-point energy unless they say so. Against 9 binding energies of H, O and small molecules on Ru, Rh and Ir, derived from measurements, the mean absolute error was 0.33 eV (29% of the mean size) in rev-vdW-DF2, 0.49 (43%) in r²SCAN+rVV10, 0.33 (29%) in optB88-vdW and 0.29 (25%) in RPBE. In rev-vdW-DF2, all of them were too strong. RPBE's error is mostly that of NH₃ and two alkanes, which it binds too weakly or not at all. In rev-vdW-DF2, 7 differences between them of over 0.2 eV (0.61 on average) were 25% off, and 100% had the right sign. So rev-vdW-DF2 missed our pass mark (0.2 eV and 25%, with differences under 50% off and 85% right in sign). Trends between faces are barely tested. No measured case had a halogen, a precursor or a large ligand, or was on Mo or a compound."], "members": [{"member": "Co(0001)", "rev-vdW-DF2": 5.4, "r²SCAN+rVV10": 6.25, "optB88-vdW": 5.43, "RPBE": 9.06}, {"member": "Ni(111)", "rev-vdW-DF2": 5.19, "r²SCAN+rVV10": 5.82, "optB88-vdW": 5.12, "RPBE": 8.71}], "agreement": {"margin": 0.05, "all methods but RPBE": {"on_each_member's_sign": {"agree": 2, "disagree": 0}, "on_each_pair's_order": {"agree": 1, "disagree": 0}}, "all methods": {"on_each_member's_sign": {"agree": 2, "disagree": 0}, "on_each_pair's_order": {"agree": 1, "disagree": 0}}, "r²SCAN+rVV10 against rev-vdW-DF2": {"on_each_member's_sign": {"agree": 2, "disagree": 0}, "on_each_pair's_order": {"agree": 1, "disagree": 0}, "mean_difference": 0.74, "mean_absolute_difference_as_percent_of_the_mean_size": 14.0, "mean_absolute_difference_in_changes_between_members_as_percent_of_their_mean_size": 104.8}, "optB88-vdW against rev-vdW-DF2": {"on_each_member's_sign": {"agree": 2, "disagree": 0}, "on_each_pair's_order": {"agree": 1, "disagree": 0}, "mean_difference": -0.02, "mean_absolute_difference_as_percent_of_the_mean_size": 0.9, "mean_absolute_difference_in_changes_between_members_as_percent_of_their_mean_size": 47.6}, "RPBE against rev-vdW-DF2": {"on_each_member's_sign": {"agree": 2, "disagree": 0}, "on_each_pair's_order": {"agree": 1, "disagree": 0}, "mean_difference": 3.59, "mean_absolute_difference_as_percent_of_the_mean_size": 67.8, "mean_absolute_difference_in_changes_between_members_as_percent_of_their_mean_size": 66.7}}}]}